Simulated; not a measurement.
{"series": "Ions by the loss of F from SiF4L (L neutral), in the gas", "what_changes": "the ligand L", "about": "These values are gathered from the members' own records, and the series may have further members that aren't given here. A pair of members is compared in the methods that have both. The methods disagree on it if two put it in opposite orders, each by more than any stated margin, and it's otherwise too close to tell if one is within that margin. Signs are counted likewise. A percentage is null where the mean size is within the margin. Agreement between methods doesn't show that they're right.", "quantities": [{"quantity": "the threshold at 0 K of dissociative attachment, with the electron on what is lost, in eV"}, {"quantity": "the threshold at 0 K of dissociative ionisation, in eV", "methods_and_checks": ["A threshold is the least energy that an electron has to bring for the parts at rest, with no barrier or resonance calculated, and a negative one means that the step gives out energy. Single points in PySCF, in a triple-zeta basis with diffuse functions (quadruple zeta for CCSD(T)), on ωB97X-D3(BJ) structures, with a shared spin–orbit shift and, unless the value is vertical, zero-point energy. A member may never have been made. Each ion has the lowest form that any start reached. Other isomers weren't searched for, and may lie lower. The check that follows covers only the members that are marked as within it. On 16 measured thresholds of dissociative ionisation (of halomethanes, three hydrides and three carbonyls), ωB97M-V is off by a mean of 0.25 eV (2.1%), which passes the limit of 3% that was set beforehand, as do its trends."], "members": [{"member": "e⁻ + SiF4(PMe3) → SiF3(PMe3)⁺ + F + 2 e⁻ (L = PMe3, trimethylphosphine)", "ωB97M-V": 11.4, "PBE0-D3(BJ)": 11.19, "r²SCAN-D4": 11.35, "B2GP-PLYP-D3(BJ)": 11.28}, {"member": "e⁻ + SiF4(NH3) → SiF3(NH3)⁺ + F + 2 e⁻ (L = NH3, ammine)", "ωB97M-V": 12.31, "PBE0-D3(BJ)": 12.19, "r²SCAN-D4": 12.32, "B2GP-PLYP-D3(BJ)": 12.25, "CCSD(T)": 12.35}, {"member": "e⁻ + SiF4(NHMe2) → SiF3(NHMe2)⁺ + F + 2 e⁻ (L = NHMe2, dimethylamine)", "ωB97M-V": 11.81, "PBE0-D3(BJ)": 11.68, "r²SCAN-D4": 11.83, "B2GP-PLYP-D3(BJ)": 11.73, "CCSD(T)": 11.85}, {"member": "e⁻ + SiF4(NMe3) → SiF3(NMe3)⁺ + F + 2 e⁻ (L = NMe3, trimethylamine)", "ωB97M-V": 11.61, "PBE0-D3(BJ)": 11.47, "r²SCAN-D4": 11.63, "B2GP-PLYP-D3(BJ)": 11.53}, {"member": "e⁻ + SiF4(py) → SiF3(py)⁺ + F + 2 e⁻ (L = py, pyridine)", "ωB97M-V": 11.46, "PBE0-D3(BJ)": 11.31, "r²SCAN-D4": 11.47, "B2GP-PLYP-D3(BJ)": 11.39}, {"member": "e⁻ + SiF4(thf) → SiF3(thf)⁺ + F + 2 e⁻ (L = thf, tetrahydrofuran)", "ωB97M-V": 11.79, "PBE0-D3(BJ)": 11.67, "r²SCAN-D4": 11.79, "B2GP-PLYP-D3(BJ)": 11.7}], "agreement": {"margin": 0.05, "all methods": {"on_each_member's_sign": {"agree": 6, "disagree": 0}, "on_each_pair's_order": {"agree": 14, "disagree": 0, "too_close_to_tell": 1}}, "PBE0-D3(BJ) against ωB97M-V": {"on_each_member's_sign": {"agree": 6, "disagree": 0}, "on_each_pair's_order": {"agree": 14, "disagree": 0, "too_close_to_tell": 1}, "mean_difference": -0.145, "mean_absolute_difference_as_percent_of_the_mean_size": 1.2, "mean_absolute_difference_in_changes_between_members_as_percent_of_their_mean_size": 9.5}, "r²SCAN-D4 against ωB97M-V": {"on_each_member's_sign": {"agree": 6, "disagree": 0}, "on_each_pair's_order": {"agree": 14, "disagree": 0, "too_close_to_tell": 1}, "mean_difference": 0.00167, "mean_absolute_difference_as_percent_of_the_mean_size": 0.2, "mean_absolute_difference_in_changes_between_members_as_percent_of_their_mean_size": 7.1}, "B2GP-PLYP-D3(BJ) against ωB97M-V": {"on_each_member's_sign": {"agree": 6, "disagree": 0}, "on_each_pair's_order": {"agree": 14, "disagree": 0, "too_close_to_tell": 1}, "mean_difference": -0.0833, "mean_absolute_difference_as_percent_of_the_mean_size": 0.7, "mean_absolute_difference_in_changes_between_members_as_percent_of_their_mean_size": 6.2}, "CCSD(T) against ωB97M-V": {"on_each_member's_sign": {"agree": 2, "disagree": 0}, "on_each_pair's_order": {"agree": 1, "disagree": 0}, "mean_difference": 0.04, "mean_absolute_difference_as_percent_of_the_mean_size": 0.3, "mean_absolute_difference_in_changes_between_members_as_percent_of_their_mean_size": 0.0}}}, {"quantity": "the threshold at 0 K of dissociative attachment, with the electron on what remains, in eV"}]}